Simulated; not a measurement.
{"formula": "NaBa2YTe4", "space_group": "P2/m", "property": "band gap", "method": {"name": "HSE06, without phonons or spin–orbit coupling, but for the values that name the coupling", "program": "dft", "known_error": "In our tests on 150 semiconductors to which it gave 1 to 4 eV, HSE06 missed the measured gap by 0.3 eV on average, and was up to about 1 eV too narrow in ionic ones."}, "notes": ["The change that spin–orbit coupling makes to the gap is from HSE06 made self-consistent with it.", "In our tests on 16 gaps under 4 eV, HSE06 with the coupling was 0.2 eV narrower than measured on average, and it can be 1 eV narrower in an ionic crystal."], "structure": {"cell": {"a": 8.093, "b": 4.689, "c": 8.14, "beta": 108.8}, "sites": [["Na", "1a", 0, 0, 0], ["Ba", "1e", 0.5, 0.5, 0], ["Ba", "1g", 0.5, 0, 0.5], ["Y", "1f", 0, 0.5, 0.5], ["Te", "2m", 0.2176, 0, 0.7324], ["Te", "2n", 0.2223, 0.5, 0.2533]], "relaxed_in": "r²SCAN+rVV10", "starting_structure": "a calculated one from the Alexandria database"}, "values": {"band_gap_eV": 1.52, "gap_type": "direct", "valence_top_at": "Γ", "conduction_bottom_at": "Γ", "least_direct_gap_eV": 1.52, "band_gap_with_spin_orbit_eV": 1.22, "least_direct_gap_with_spin_orbit_eV": 1.22}, "ground_state": {"method": "r²SCAN+rVV10", "program": "dft", "energy_above_hull_meV_per_atom": 67, "band_gap_eV": 1.14, "band_gap_with_spin_orbit_eV": 0.88, "magnetic_order": "none"}, "run_times": {"this_property": ["HSE06 single point with band energies (8 atoms, 54 k-points, bands at 6 k-points): 85 s on 16 vCPUs (Intel Xeon).", "HSE06 single point (8 atoms, 12 k-points): 8 s on 16 vCPUs (Intel Xeon).", "HSE06+SOC single point (8 atoms, 12 k-points): 40 s on 16 vCPUs (Intel Xeon).", "Together these used 35 vCPU-minutes."]}}